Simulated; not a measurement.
{"formula": "C9H14BrN", "space_group": "P2_1", "property": "refractive index and optical absorption", "method": {"name": "r²SCAN+rVV10 by independent particles, moved to HSE06's gap, without excitons, local fields, phonons or spin–orbit coupling", "program": "dft", "known_error": "In our tests on three crystals of molecules or rare-gas atoms the refractive index was 6 to 9% too high, partly because their relaxed cells are denser than the measured ones."}, "notes": ["Local fields, which are strong in a molecule or a molecular ion, would lower the index most along its bonds, and can halve the birefringence.", "The onsets rest on HSE06's gap, which is too narrow in such crystals, and leave out excitons, which lower a real edge and so take back much of that error, or reverse it. In our two tests, that gap lay 0.3 and 0.4 eV above the measured edge of absorption.", "Coordinates of k are in the reciprocal axes of the conventional cell.", "The remaining notes are on the crystal's structure and ground state.", "In a crystal of molecules, the gap in r²SCAN+rVV10 was typically 35 to 45% narrower than by G₀W₀ in our tests."], "values": {"refractive_index_at_long_wavelengths": 1.7, "electronic_permittivity": 2.89, "refractive_index_at_589_nm": 1.73, "refractive_index_at_589_nm_by_polarisation": {"along b": 1.66, "at 22° from a": 1.73, "at 28° from c": 1.8}, "birefringence_at_long_wavelengths": 0.126, "birefringence_at_589_nm": 0.141, "abbe_number": 30, "onset_of_direct_absorption_at_1_per_μm_eV": 5.22, "onset_above_band_gap_eV": 0.12, "onset_of_direct_absorption_at_10_per_μm_eV": 5.51, "direct_absorption_at_589_nm_per_μm": 0, "efficiency_of_an_ideal_solar_cell_0.5_μm_thick_by_direct_absorption_percent": 0.0}, "structure": {"cell": {"a": 5.161, "b": 8.126, "c": 11.404, "beta": 95.23}, "sites": [["C", "2a", -0.0005, 0, 0.2576], ["C", "2a", 0.0155, 0.0856, 0.4714], ["C", "2a", 0.0956, 0.2907, 0.1897], ["C", "2a", 0.1233, -0.001, 0.3822], ["C", "2a", 0.133, 0.0824, 0.5861], ["C", "2a", 0.1509, 0.1086, 0.1782], ["C", "2a", 0.3519, 0.9095, 0.4098], ["C", "2a", 0.3608, 0.9934, 0.6129], ["C", "2a", 0.4695, 0.9066, 0.5243], ["H", "2a", -0.005, 0.8744, 0.2228], ["H", "2a", 0.0456, 0.1495, 0.6547], ["H", "2a", 0.1007, 0.5802, 0.9786], ["H", "2a", 0.1087, 0.817, 0.8383], ["H", "2a", 0.1624, 0.6551, 0.5486], ["H", "2a", 0.1378, 0.9339, 0.0453], ["H", "2a", 0.1307, 0.3277, 0.2816], ["H", "2a", 0.2022, 0.5426, 0.7454], ["H", "2a", 0.2119, 0.1196, -0.0003], ["H", "2a", 0.2207, 0.3647, 0.1381], ["H", "2a", 0.3588, 0.0838, 0.197], ["H", "2a", 0.3544, 0.3352, 0.4567], ["H", "2a", 0.4358, 0.8395, 0.3413], ["H", "2a", 0.4527, 0.9934, 0.7023], ["N", "2a", 0.0906, 0.0568, 0.0527], ["Br", "2a", 0.447, 0.7207, 0.0838]], "relaxed_in": "r²SCAN+rVV10", "starting_structure": "a measured one from the Crystallography Open Database"}, "ground_state": {"method": "r²SCAN+rVV10", "program": "dft", "energy_above_hull_meV_per_atom": 99, "magnetic_order": "none"}, "notes_on_the_results": {"notes": ["Every transition is moved up by 0.78 eV, which makes the least direct gap 5.22 eV, as in HSE06. The band gap in HSE06 is 5.10 eV, and without phonons nothing is absorbed between the two.", "The transition across r²SCAN+rVV10's least direct gap, at the zone-boundary point k = (0, 0, 0.5), is allowed: its Kane energy 2|p|²/m is 1.11 eV, as a mean over polarisations.", "Some polarisation reaches 1 per μm at 5.22 eV, and at 5.50 eV all of them do, a spread of 0.28 eV. The first polarisation lies at 17° from a and the last at 9° from c, 87° apart.", "Up to 12 eV, the mean ε₂, smoothed by 0.1 eV, has peaks of 5.6 at 5.9 eV and 1.7 at 8.6 eV.", "The remaining notes are on the crystal's structure and ground state.", "Its volume ends 5% smaller than in the measured structure from which it began. The calculation leaves out thermal and zero-point expansion."]}, "run_times": {"this_property": ["HSE06 single point with band energies (50 atoms, 18 k-points, bands at 8 k-points): 30 s on 16 vCPUs (AMD EPYC).", "r²SCAN+rVV10 single point with independent-particle optics (50 atoms, 40 k-points, 20-point k-mesh for the optics, 180 bands, k·p interpolation between the k-points): 36 s on 16 vCPUs (AMD EPYC).", "r²SCAN+rVV10 single point with independent-particle optics (50 atoms, 40 k-points, 1 k-point for the optics, 75 empty bands): 23 s on 16 vCPUs (AMD EPYC).", "Together these used 24 vCPU-minutes."]}}